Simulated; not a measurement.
{"formula": "CaAu2", "space_group": "Imma", "property": "Seebeck coefficient against doping and temperature", "of": {"carriers": "holes"}, "method": {"name": "Boltzmann equation at a constant relaxation time, on r²SCAN's bands with spin–orbit coupling", "program": "The DFT code and BoltzTraP2 26.3.1", "known_error": "In our tests on six undoped semimetals at 300 K, it had the wrong sign in four, and missed the measured coefficients by 9 to 177 μV/K. In later tests with the DFT code on ScAs and WSi₂, whose bands overlap by over 1 eV, it had the right signs, and missed their small coefficients by up to 7 μV/K. Our only test on a doped crystal whose bands overlap by over 0.1 eV in r²SCAN was Cu₃SbSe₄, which is really a semiconductor, and there it missed measured coefficients by up to 340 μV/K."}, "notes": ["Each mass is that of one parabolic band with as many holes and the same conductivity or Seebeck coefficient. Those are of the holes alone, and count the undoped crystal's own among them. The Seebeck mass is null where no such band was found.", "The values without an axis are for grains of all orientations side by side.", "While one sign of carrier conducts, the coefficient depends on how the relaxation time changes with energy, and not on its length. The second set of values has scattering in proportion to the density of states, which in doped crystals missed measurements by more, nearly always falling short, and sometimes had the wrong sign. Among undoped semimetals it had the measured sign in CoSi, NbP, NbAs, TaAs and ScAs, but on r²SCAN's bands not in Fe₂VAl.", "Doping only moves the Fermi level in the static crystal's bands, which is crude at 10²¹ per cm³. Phonon drag and polarons are left out, and whether the crystal can be so doped or so heated isn't calculated."], "caution": "Some of these results are doubtful; see the notes after them.", "values": {"seebeck_coefficient_microvolt_per_K": null}, "structure": {"cell": {"a": 4.599, "b": 7.076, "c": 8.244}, "sites": [["Ca", "4e", 0, 0.25, 0.0423], ["Au", "8h", 0, 0.04, 0.6608]], "relaxed_in": "r²SCAN", "starting_structure": "a measured one from the Crystallography Open Database"}, "ground_state": {"method": "r²SCAN", "program": "dft", "energy_above_hull_meV_per_atom": 0, "magnetic_order": "none"}, "notes_on_the_results": {"notes": ["The interpolation misses further points by about 26 meV and puts a band edge 92 meV beyond every calculated level, which is more than our check allows. So the figures are only a guide, and aren't counted as this crystal's values.", "The undoped crystal's own electrons and holes change the coefficient by 10 μV/K or more up to 10²¹ per cm³ at 300 K, up to 10²¹ at 600 K and up to 10²¹ at 900 K, and the second set's often at heavier doping and lower temperature too. Those values, of which some even have their sign reversed, hang on the overlap, and on giving electrons and holes the same relaxation time. r²SCAN can close a real gap.", "The bands have an overlap of 2.12 eV, against an overlap of 2.23 eV without spin–orbit coupling. A narrow gap or an overlap can change much with the method, and these results with it.", "Within 0.3 eV of their top, the valence bands have maxima at a point near k = (0, 0.5, 0.25) (4 valleys). Here k is in the reciprocal axes of the conventional cell. Valleys with a barrier of under 15 meV between them count as one.", "BoltzTraP2 interpolated the bands from 835 k-points that symmetry leaves distinct, and misses further points in and around the overlap by about 26 meV.", "If the real crystal has a gap, even HSE06 may leave it too narrow or closed, since the structure was relaxed without one, which can move the bonds that set it.", "The undoped values hang on the overlap, and the coefficient above all on the assumption that electrons and holes have the same relaxation time. At 300, 600 and 900 K the two sets disagree even in its sign, so the bands alone don't settle it.", "No doping that was calculated gives the coefficient the carriers' own sign, so they have no power factor.", "The remaining notes are on the crystal's structure and ground state.", "Learned potentials relaxed some other structures of this formula and put them higher, and DFT didn't calculate them, so one may still be lower."]}, "run_times": {"this_property": ["r²SCAN+SOC single point with band energies, 4 runs (6 atoms, 400 k-points): from 20 s (bands at 54 k-points) to 41 s (bands at 279 k-points) on 16 vCPUs (AMD EPYC), summing to 2.1 min.", "BoltzTraP2, band interpolation and Boltzmann transport (6 atoms, 8 bands, 835 irreducible k-points): 28 s on 4 vCPUs (AMD EPYC).", "BoltzTraP2, band interpolation and search for valleys (6 atoms, 8 bands, 835 irreducible k-points): 24 s on 4 vCPUs (AMD EPYC).", "Together these used 37 vCPU-minutes."]}}